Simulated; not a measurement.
{"formula": "BaTiGe3O9", "space_group": "P-6c2", "property": "orbital make-up of the electronic states", "method": {"name": "r²SCAN, with Löwdin's projections of the states", "program": "our DFT code", "known_error": "In our tests on 61 crystals, our DFT code and VASP agreed within 0.05 eV on a centre and 1 point on a share nine times in ten, but another choice of orbitals often changes a share by 10 to 60% of itself, and typically moves a centre by 0.1 eV, or by 0.3 for an early metal's d and 0.7 for a metal's p."}, "notes": ["Our DFT code projects the states on free atoms' orbitals, made orthogonal by Löwdin's method, and our own script averages over energy, so counts and shares are approximate.", "A shell's centre is the mean energy of the middle 80% of its filled states, over all its element's atoms, and its marks are the means around their 10% and 90% points. Its count includes its share of the bonds, so a formally empty shell has one too.", "What a shell has below the lowest energy that is counted, as in the 2s bands of N, O and F, is left out, so its count can be short.", "Energies are from the valence-band top, and states are counted down to −12 eV, or −17 for Ba 5p and Ge 4s. A shell may have gaps between its marks, so its centre is a mean and needn't be a level. Weight in a distant band can pull a mark far out, and the centre too.", "The shares of the highest filled and the lowest empty state are means over any states that are degenerate with them. Those within 0.3 eV can differ, since a flatter band nearby can outweigh that state.", "The rest of the states lies in shells that aren't named, such as most elements' outer s, or in no orbital, as between the atoms. Most metals' empty p shells aren't projected on, so their neighbours' counts and shares take in part of that weight.", "The empty d shell of Ba is projected on for the shares, and not for the counts.", "The d shell of Ba is wide enough to take in part of the neighbours' states, so its weight in the filled states can be too high.", "These states are calculated without spin–orbit coupling, which would split Ba 5p.", "The remaining notes are on the crystal's structure and ground state.", "In a wide-gap oxide of Ti, V, Nb, Ta, Mo or W, the gap in r²SCAN is typically 0 to 15% below the measured edge of absorption, by our tests."], "values": {"filled_shells": {"Ba 5p": {"electrons_per_atom": 5.9, "centre_eV": -10.32, "lower_mark_eV": -10.5, "upper_mark_eV": -9.9}, "Ti 3d": {"electrons_per_atom": 1.9, "centre_eV": -2.95, "lower_mark_eV": -5.0, "upper_mark_eV": -1.3}, "Ge 4s": {"electrons_per_atom": 0.5, "centre_eV": -7.15, "lower_mark_eV": -7.9, "upper_mark_eV": -4.8}, "Ge 4p": {"electrons_per_atom": 1.0, "centre_eV": -3.98, "lower_mark_eV": -5.9, "upper_mark_eV": -1.9}, "O 2p": {"electrons_per_atom": 5.0, "centre_eV": -2.18, "lower_mark_eV": -5.4, "upper_mark_eV": -0.4}}, "shares_within_0.3_eV_of_the_valence_band_top_percent": {"O 2p": 97, "Ba 5d": 1, "the rest": 1}, "shares_within_0.3_eV_of_the_conduction_band_bottom_percent": {"Ti 3d": 77, "O 2p": 10, "Ge 4s": 5, "Ge 4p": 3, "Ba 5d": 1, "the rest": 4}, "shares_of_the_highest_filled_state_percent": {"O 2p": 99, "the rest": 1}, "shares_of_the_lowest_empty_state_percent": {"Ti 3d": 69, "Ge 4s": 11, "O 2p": 7, "Ge 4p": 2, "Ba 5d": 1, "the rest": 9}}, "structure": {"cell": {"a": 6.825, "c": 10.201}, "sites": [["Ba", "2a", 0, 0, 0], ["Ti", "2c", "1/3", "2/3", 0], ["Ge", "6k", 0.4448, 0.0329, 0.25], ["O", "6k", 0.3929, 0.2634, 0.25], ["O", "12l", 0.1088, 0.4199, 0.1078]], "relaxed_in": "r²SCAN", "starting_structure": "a calculated one from the Materials Project"}, "ground_state": {"method": "r²SCAN", "program": "our DFT code", "energy_above_hull_meV_per_atom": 19, "magnetic_order": "none"}, "notes_on_the_results": {"notes": ["The highest energy at which Ba 5p holds most of the states is −10.22 eV, and the next band begins 2.25 eV above that."]}, "run_times": {"this_property": ["Our DFT code, r²SCAN single point with density of states, 2 runs (28 atoms, 75 k-points, 600-point k-mesh for the density of states): 68 to 72 s each on 16 vCPUs (AMD EPYC).", "Of these, the runs added for the analysis of the shells (methods run: r²SCAN) used 18 vCPU-minutes.", "Of these, the runs added for the analysis of the band edges (methods run: r²SCAN) used 19 vCPU-minutes.", "A calculation may also rest on runs that weren't added for it."]}}